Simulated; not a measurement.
{"formula": "HfNb2Ga2", "space_group": "P4/mbm", "property": "optical response and colour of a metal", "method": {"name": "r²SCAN", "program": "dft", "known_error": "In our tests on 21 metals, its reflectance near 633 nm missed the measured one by 4 percentage points in the median, but by 19 to 28 in copper, TiN and AuAl₂, and in an earlier test by 38 in VN."}, "notes": ["The spectrum is that of independent particles, without local fields or spin–orbit coupling. The free electrons' damping isn't calculated, but taken as 0.1 eV. The transitions between bands are smeared by 0.1 eV, and their lifetimes, which would smooth peaks and dips, are left out.", "A reflectance is a flat surface's at normal incidence, and the colour is that of its mirror reflection in daylight. They and ε are means over polarisations. The film is free-standing and has that mean ε, and the sunlight is AM1.5G. The sphere is far smaller than the wavelength, and a value for a range is a mean over photon energy.", "The lowest plasmon is taken as the first energy at which ε₁ rises through zero with an ε₂ under 2, or under 5 if that zero is sharp. The strongest peak of energy loss can lie far higher. Over 8 eV ε₁ often grazes zero, so the plasmon can be many eV wide, and another zero could have counted. Its energy hasn't been tested against measurement."], "structure": {"cell": {"a": 7.059, "c": 3.493}, "sites": [["Hf", "2a", 0, 0, 0], ["Nb", "4h", 0.1743, 0.6743, 0.5], ["Ga", "4g", 0.3757, 0.8757, 0]], "relaxed_in": "r²SCAN", "starting_structure": "a calculated one from the Alexandria database"}, "values": {"unscreened_plasma_energy_of_free_electrons_eV": 4.09, "least_unscreened_plasma_energy_over_polarisations_eV": 3.11, "polarisation_of_plasmon_and_onset": "along c", "lowest_plasmon_eV": 18.65, "interband_onset_eV": null, "reflectance_percent": {"450 nm": 45, "550 nm": 45, "633 nm": 47, "650 nm": 48}, "permittivity_at_633_nm": {"ε1": 4.6, "ε2": 17}, "interband_ε2": {"0.5 eV": 32, "0.75 eV": 27, "1 eV": 22, "1.25 eV": 23, "1.5 eV": 18, "2 eV": 16, "3 eV": 15, "5 eV": 9.6}, "colour_CIELAB": {"L*": 73, "a*": 1, "b*": 0, "C*": 1}, "sunlight_absorbed_by_an_opaque_piece_percent": 48, "daylight_through_a_10_nm_film_percent": 28, "width_of_hyperbolic_range_eV": 0.0, "absorption_of_a_small_sphere_in_water_um2_per_um3": {"400 to 700 nm": 13, "700 to 1350 nm": 6.3}, "mean_interband_ε2_from_800_to_2500_nm": 24}, "ground_state": {"method": "r²SCAN", "program": "dft", "energy_above_hull_meV_per_atom": 21, "magnetic_order": "none"}, "notes_on_the_results": {"notes": ["The free electrons' plasma energy is 4.09 eV (3.1 across c and 5.5 along c). The plasmon is given for light polarised along c, where the crystal conducts best. That polarisation's ε₁ first rises through zero at 1.52 eV, but with an ε₂ of 16 that is too damped to count as a plasmon. The lowest zero that is sharp, or has little loss, is the plasmon at 18.65 eV.", "Up to 8 eV, the mean ε₂ of the transitions between bands has a local peak of 9.5 at 7.2 eV. For light polarised along c, the ε₂ of the transitions between bands is already over 1 at 0.3 eV, the lowest energy that is looked at, so no onset is given. A clear window, in which it stays under 1 just above the plasmon, is looked for only where the plasmon lies under 5 eV.", "At 633 nm, depending on the polarisation, it reflects 49% across c and 44% along c, a contrast of 5 points.", "The absorption of a small sphere of it in water has no strong, clear peak between 0.5 and 5 eV, but rises to 51 μm² per μm³ by 5 eV. The sphere's plasmon needs ε₁ near −3.5 and a small ε₂.", "From 0.62 eV to 1.51 eV, ε₁ is negative for one polarisation and positive for another, and that is the widest of several such stretches. But to count as hyperbolic it has to be larger in size than ε₂ in both, and no such range is 0.05 eV wide. Within that stretch it comes nearest at 1.08 eV, where ε is 8.3 + 28i across c and −10 + 15i along c."]}, "run_times": {"this_property": ["r²SCAN single point with independent-particle optics (10 atoms, 350 k-points, 175-point k-mesh for the optics, 162 bands, k·p interpolation between the k-points): 74 s on 4 vCPUs (AMD EPYC)."]}}